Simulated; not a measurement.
{"formula": "BaGa2TeO6", "space_group": "C2/c", "property": "effective masses", "method": {"name": "r²SCAN without spin–orbit coupling or phonons, as the bare bands' conductivity masses, averaged over each edge's carriers at 300 K", "program": "The DFT code and BoltzTraP2 26.3.1", "known_error": "We have no test on bands as narrow as its holes', whose masses depend strongly on the functional, and whose real carriers often hop as small polarons, while in our tests the electrons' masses of 12 semiconductors were 8% off HSE06's."}, "notes": ["A carrier's mass is the harmonic mean over directions.", "The distance to the next band is the least at one k-point, among the states within 0.1 eV of the edge.", "Spin–orbit coupling on its heavy atoms can change the masses markedly.", "Coordinates of k are in the reciprocal axes of the conventional cell.", "The remaining notes are on the crystal's structure and ground state.", "The gap in r²SCAN is typically 20 to 30% too narrow, by our tests."], "values": {"electron_mass_mₑ": 2.6, "electron_masses_by_direction_mₑ": {"at 21° from c": 1.6, "along b": 2.9, "at 5° from [101]": 5.5}, "electron_density_of_states_mass_mₑ": 5.6, "effective_density_of_conduction_states_at_300_K_per_cm3": 3.3e+20, "conduction_bottom_at": "near k = (0.55, 0, −0.06)", "distance_to_the_next_conduction_band_eV": 0.19, "hole_mass_mₑ": 4.9, "hole_masses_by_direction_mₑ": {"along b": 3.2, "at 8° from the normal to the ab plane": 4.8, "at 8° from a": 11}, "hole_density_of_states_mass_mₑ": 8.3, "effective_density_of_valence_states_at_300_K_per_cm3": 6e+20, "valence_top_at": "near k = (0, 0.67, 0)", "distance_to_the_next_valence_band_eV": 0.17}, "structure": {"cell": {"a": 10.801, "b": 10.043, "c": 6.039, "beta": 107.36}, "sites": [["Ba", "4e", 0, 0.1554, 0.25], ["Ga", "8f", 0.2222, 0.0924, 0.816], ["Te", "4e", 0, 0.6346, 0.25], ["O", "8f", 0.1098, 0.3542, 0.0951], ["O", "8f", 0.1155, 0.2403, 0.6821], ["O", "8f", 0.1705, 0.0149, 0.0518]], "relaxed_in": "r²SCAN", "starting_structure": "a calculated one from the Alexandria database"}, "ground_state": {"method": "r²SCAN", "program": "dft", "energy_above_hull_meV_per_atom": 74, "magnetic_order": "none"}, "run_times": {"this_property": ["r²SCAN single point with band energies, 5 runs (20 atoms, 36 k-points): from 11 s (bands at 51 k-points) to 26 s (bands at 320 k-points) on 16 vCPUs (AMD EPYC), summing to 1.8 min.", "r²SCAN single point with band energies, 2 runs (20 atoms, 36 k-points): 10 s (bands at 2 k-points) and 12 s (bands at 7 k-points) on 4 vCPUs (AMD EPYC).", "BoltzTraP2, band interpolation and Boltzmann transport (20 atoms, 4 bands, 566 irreducible k-points): 17 s on 4 vCPUs (AMD EPYC).", "Together these used 31 vCPU-minutes."]}}